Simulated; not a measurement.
{"formula": "Ca11(CN2)2N6", "space_group": "P4_2/mnm", "property": "effective masses", "method": {"name": "r²SCAN without spin–orbit coupling or phonons, as the bare bands' conductivity masses, averaged over each edge's carriers at 300 K", "program": "The DFT code and BoltzTraP2 26.3.1", "known_error": "In our tests against HSE06 with spin–orbit coupling, r²SCAN's mean masses were 8% off for the electrons of 12 semiconductors and 13% off for the holes of nine, which were mostly too light."}, "notes": ["A carrier's mass is the harmonic mean over directions.", "The distance to the next band is the least at one k-point, among the states within 0.1 eV of the edge.", "The remaining notes are on the crystal's structure and ground state.", "The gap in r²SCAN is typically 20 to 30% too narrow, by our tests."], "structure": {"cell": {"a": 14.449, "c": 3.594}, "sites": [["Ca", "2a", 0, 0, 0], ["Ca", "4f", 0.1671, 0.1671, 0], ["Ca", "8i", 0.1188, 0.6072, 0], ["Ca", "8i", 0.2953, 0.4801, 0], ["C", "4g", 0.1838, 0.8162, 0], ["N", "4g", 0.1234, 0.8766, 0], ["N", "4g", 0.2438, 0.7562, 0], ["N", "4g", 0.4103, 0.5897, 0], ["N", "8i", 0.0283, 0.3109, 0]], "relaxed_in": "r²SCAN", "starting_structure": "a calculated one from the Materials Project"}, "values": {"electron_mass_mₑ": 0.58, "electron_masses_by_direction_mₑ": {"in the ab plane": 0.56, "along c": 0.64}, "electron_density_of_states_mass_mₑ": 0.56, "effective_density_of_conduction_states_at_300_K_per_cm3": 1.1e+19, "conduction_bottom_at": "Γ", "distance_to_the_next_conduction_band_eV": 0.33, "hole_mass_mₑ": 2.1, "hole_masses_by_direction_mₑ": {"in the ab plane": 33, "along c": 0.74}, "hole_density_of_states_mass_mₑ": 3.7, "effective_density_of_valence_states_at_300_K_per_cm3": 1.8e+20, "valence_top_at": "Γ", "distance_to_the_next_valence_band_eV": 0.0}, "ground_state": {"method": "r²SCAN", "program": "dft", "energy_above_hull_meV_per_atom": 3, "magnetic_order": "none"}, "run_times": {"this_property": ["r²SCAN single point with band energies, 6 runs (46 atoms, 16 k-points): from 15 s (bands at 19 k-points) to 80 s (bands at 320 k-points) on 16 vCPUs (AMD EPYC), summing to 4.3 min.", "BoltzTraP2, band interpolation and Boltzmann transport (46 atoms, 10 bands, 143 irreducible k-points): 4 s on 4 vCPUs (AMD EPYC).", "Together these used 69 vCPU-minutes."]}}